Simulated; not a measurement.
{"formula": "CuBSe2", "space_group": "C2/m", "property": "surface energy and work function", "of": {"face": "(0 2 1)", "termination": "B, with Se at 0.13 Å beneath it as cut"}, "method": {"name": "r²SCAN on a slab", "program": "dft", "known_error": "In our r²SCAN tests, work functions were 0.2 eV too low on average and up to 0.7 (37 faces of 16 crystals), and five elements' mean surface energies within 21% of measurement; compounds' are untested."}, "notes": ["The surface stress is rough: in our test on one face of a metal, it went from 0.8 to 1.9 N/m with the mesh and the thickness.", "The slab is bare and stoichiometric. A learned potential (PET-OMat) chose its cut and starting positions, from which r²SCAN relaxed it, with its middle held. A reconstruction may have been missed, and no other thickness was tried.", "The remaining notes are on the crystal's structure and ground state.", "r²SCAN puts Cu's and Ag's filled d levels too high, so such a compound's gap is typically 0.6 to 1.1 eV too narrow, and can close."], "caution": "Some of these results are doubtful; see the notes after them.", "structure": {"cell": {"a": 10.091, "b": 7.264, "c": 4.068, "beta": 95.25}, "sites": [["Cu", "4e", 0.25, 0.25, 0], ["B", "4i", 0.0398, 0, 0.3288], ["Se", "4g", 0, 0.2218, 0], ["Se", "4i", 0.2452, 0, 0.3774]], "relaxed_in": "r²SCAN", "starting_structure": "a calculated one from the Alexandria database", "slab": {"atoms": 32, "thickness_A": 10.8, "surface_cell": {"a": 7.17, "b": 7.68, "gamma": 85.5}}}, "values": {"surface_energy_J_per_m2": 0.27, "work_function_eV": 5.3, "tensile_surface_stress_averaged_over_directions_N_per_m": 0.9, "outer_atoms_move_out_from_slab_middle_A": {"B": -0.3}}, "ground_state": {"method": "r²SCAN", "program": "dft", "energy_above_hull_meV_per_atom": 99, "magnetic_order": "none"}, "notes_on_the_results": {"notes": ["Relaxing forms new Cu–Cu bonds of 2.60 Å.", "It moves Cu atoms by up to 1.6 Å, so the values are of a face that has rearranged, and may no longer end as it was cut.", "The atoms of so soft a crystal can stay where the learned potential left them, with forces under the limit, so the outer atoms' moves are unsure.", "The cut breaks 3.6 B–Se (2.11 Å) and 3.6 Cu–Se (2.38 Å) bonds per nm², besides 3.6 Cu–Se (3.11 Å) contacts, for the two new faces together.", "The remaining notes are on the crystal's structure and ground state.", "Another structure of this formula, one from the Materials Project in space group I-42d, lies 57 meV per atom below the crystal."]}, "run_times": {"this_property": ["The learned potential PET-OMat, first guess at the structure, which DFT may not use (8 atoms): 10 s on 4 vCPUs (AMD EPYC).", "The learned potential PET-OMat, screening and relaxations of candidate slabs, 3 runs (at most 112 atoms): from 86 s (1 face) to 5.1 min (13 faces) on 16 vCPUs, summing to 8.3 min.", "r²SCAN relaxation in a fixed cell, 4 runs (cell with vacuum): from 53 s (32 atoms, 30 k-points, 5 steps) to 3.1 min (48 atoms, 30 k-points, 7 steps) on 16 vCPUs (Intel Xeon), summing to 7.9 min.", "r²SCAN single point, 7 runs: from 15 s (8 atoms, 1,456 k-points) to 3.0 min (24 atoms, 112 k-points, cell with vacuum) on 16 vCPUs, summing to 9.8 min.", "Together these used 6.9 vCPU-hours.", "These runs were for 4 cuts of its faces together."]}}